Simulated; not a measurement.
{"formula": "CoHPO4·H2O", "space_group": "R-3", "property": "orbital make-up of the electronic states", "method": {"name": "r²SCAN+U (U = 2.3 eV on Co), with Löwdin's projections of the states", "program": "our DFT code", "known_error": "In our tests on eleven compounds of Cr to Ni, VASP's U, which acts on other orbitals than our DFT code's, gave the d states 1 to 9 points more of the valence edge, in one made the lowest empty state another band's, and moved the d states' centre up by up to 0.4 eV and the anion's p down by up to 0.6 in the five where those were compared, while another choice of orbitals often changes a share by 10 to 60% of itself."}, "notes": ["Our DFT code projects the states on free atoms' orbitals, made orthogonal by Löwdin's method, and our own script averages over energy, so counts and shares are approximate.", "A shell's centre is the mean energy of the middle 80% of its filled states, over all its element's atoms, and its marks are the means around their 10% and 90% points. Its count includes its share of the bonds, so a formally empty shell has one too.", "What a shell has below the lowest energy that is counted, as in the 2s bands of N, O and F, is left out, so its count can be short.", "Energies are from the valence-band top, and states are counted down to −12 eV. A shell may have gaps between its marks, so its centre is a mean and needn't be a level. Weight in a distant band can pull a mark far out, and the centre too.", "The U lowers the filled states of the shell that it acts on and raises the empty ones, so these figures depend on its size.", "The shares of the highest filled and the lowest empty state are means over any states that are degenerate with them. Those within 0.3 eV can differ, since a flatter band nearby can outweigh that state.", "The rest of the states lies in shells that aren't named, such as most elements' outer s, or in no orbital, as between the atoms. Most metals' empty p shells aren't projected on, so their neighbours' counts and shares take in part of that weight.", "The remaining notes are on the crystal's structure and ground state.", "In our tests on oxides, the gap in r²SCAN with a U missed measured ones by 0.5 eV on average, and was about as often too wide as too narrow.", "r²SCAN+U can choose the wrong magnetic order, or give one to a crystal that really has none."], "caution": "The crystal's structure or ground state is in some doubt; see the notes after the results.", "structure": {"cell": {"a": 15.901, "c": 7.727}, "sites": [["Co", "18f", 0.0127, 0.2714, 0.188], ["H", "18f", 0.041, 0.8676, 0.3424], ["H", "18f", 0.0423, 0.8863, 1.006], ["H", "18f", 0.0374, 0.9038, 0.8131], ["P", "18f", 0.0682, 0.4937, 0.2449], ["O", "18f", 0.0001, 0.8576, 0.9056], ["O", "18f", 0.0043, 0.3861, 0.2911], ["O", "18f", 0.0246, 0.5543, 0.3092], ["O", "18f", 0.0308, 0.1646, 0.6803], ["O", "18f", 0.0837, 0.2416, 0.3856]], "relaxed_in": "r²SCAN+U (U = 2.3 eV on Co)", "starting_structure": "a measured one from the Crystallography Open Database"}, "values": {"filled_shells": {"Co 3d": {"electrons_per_atom": 7.2, "centre_eV": -2.25, "lower_mark_eV": -5.1, "upper_mark_eV": -0.2}, "H 1s": {"electrons_per_atom": 0.4, "centre_eV": -8.07, "lower_mark_eV": -9.5, "upper_mark_eV": -5.2}, "P 3p": {"electrons_per_atom": 1.1, "centre_eV": -5.88, "lower_mark_eV": -8.2, "upper_mark_eV": -2.9}, "O 2p": {"electrons_per_atom": 5.1, "centre_eV": -4.03, "lower_mark_eV": -8.0, "upper_mark_eV": -1.2}}, "shares_within_0.3_eV_of_the_valence_band_top_percent": {"Co 3d": 70, "O 2p": 28, "the rest": 1}, "shares_within_0.3_eV_of_the_conduction_band_bottom_percent": {"Co 3d": 96, "O 2p": 2, "the rest": 2}, "shares_of_the_highest_filled_state_percent": {"O 2p": 50, "Co 3d": 49, "the rest": 1}, "shares_of_the_lowest_empty_state_percent": {"Co 3d": 96, "O 2p": 2, "the rest": 2}, "other_spins_edge_below_the_valence_band_top_eV": 0.01, "other_spins_edge_above_the_conduction_band_bottom_eV": 0.06, "top_and_bottom_have_opposite_spins": true}, "ground_state": {"method": "r²SCAN+U", "program": "our DFT code", "energy_above_hull_meV_per_atom": 0, "magnetic_order": "ferrimagnetic", "kind_of_order_is_decided_in_this_method": false}, "notes_on_the_results": {"notes": ["The remaining notes are on the crystal's structure and ground state.", "The magnetic order is undecided, since the lowest states are too close to rank with confidence.", "The gap depends on the order: in r²SCAN+U and on the same k-points, another state, with opposed spins and no net moment, has a gap that is 0.09 eV wider.", "The electrons with a U may settle in several states, and this is the lowest that a search found in this cell."]}, "run_times": {"this_property": ["Our DFT code, r²SCAN+U single point with density of states (60 atoms, 4×4×4 k-mesh, 9×9×9 k-mesh for the density of states, spin-polarised): 14 min on 16 vCPUs (AMD EPYC)."]}}